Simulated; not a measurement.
{"formula": "Fe5Ga", "space_group": "Cmmm", "property": "surface energy and work function", "of": {"face": "(0 1 0)", "terminations": ["Fe, with Fe at 0.09 Å and Fe at 1.97 Å beneath it as cut", "FeGa, with Fe at 1.95 Å beneath it as cut"]}, "method": {"name": "r²SCAN on a slab", "program": "dft", "known_error": "In our r²SCAN tests on four faces of Fe and Ni, work functions were 0.25 to 1.0 eV too low, and Fe's mean surface energy matched measurement; other magnets' are untested."}, "notes": ["The slab was started in the crystal's magnetic order, and no other was tried at the face.", "The surface stress is rough: in our test on one face of a metal, it went from 0.8 to 1.9 N/m with the mesh and the thickness.", "The moments are sizes, for each element's outermost atoms, however deep those lie. Each is within a sphere whose radius is about 0.4 of its atom's shortest bond, so a change in that bond at the face changes the value by that alone.", "The cut breaks 32.8 Fe–Fe (2.48 to 2.85 Å) and 32.8 Fe–Ga (2.55 to 2.78 Å) bonds per nm², for the two new faces together.", "The slab's two sides differ, so its energy and stress are their means, and any pair of numbers is in the order of the terminations.", "The slab is bare and stoichiometric. A learned potential (PET-OMat) chose its cut and starting positions, from which r²SCAN relaxed it, with its middle held. A reconstruction may have been missed, and no other thickness was tried.", "The remaining notes are on the crystal's structure and ground state.", "r²SCAN puts the magnetic metals Cr, Fe and Co too low in energy beside many of their compounds, so one that has been made can seem unstable, most of all where that element is among its competing phases.", "r²SCAN can give a metal moments that are too large, or that the real one lacks, and can choose the wrong order."], "structure": {"cell": {"a": 3.978, "b": 11.902, "c": 3.063}, "sites": [["Fe", "2a", 0, 0, 0], ["Fe", "4i", 0, 0.329, 0], ["Fe", "4j", 0, 0.1637, 0.5], ["Ga", "2c", 0.5, 0, 0.5]], "relaxed_in": "r²SCAN", "starting_structure": "a calculated one from the Alexandria database", "slab": {"atoms": 12, "thickness_A": 11.9, "surface_cell": {"a": 3.06, "b": 3.98, "gamma": 90.0}}}, "values": {"mean_surface_energy_J_per_m2": 2.03, "work_function_eV": [4.76, 4.64], "mean_tensile_surface_stress_averaged_over_directions_N_per_m": 1.9, "outer_atoms_move_out_from_slab_middle_A": [{"Fe": -0.08}, {"Fe": -0.06, "Ga": 0.02}], "moment_within_spheres_of_topmost_atoms_μB": [{"Fe": 2.97}, {"Fe": 2.78}], "their_moment_within_spheres_in_the_crystal_μB": [{"Fe": 2.77}, {"Fe": 2.68}]}, "ground_state": {"method": "r²SCAN", "program": "dft", "energy_above_hull_meV_per_atom": 23, "magnetic_order": "ferromagnetic"}, "notes_on_the_results": {"notes": ["The remaining notes are on the crystal's structure and ground state.", "The crystal lies 23 meV per atom above another structure of this formula, one built by analogy with a form of Fe₄GaAl, in space group C2/m."]}, "run_times": {"this_property": ["The learned potential PET-OMat, first guess at the structure, which DFT may not use (6 atoms): 10 s on 4 vCPUs (AMD EPYC).", "The learned potential PET-OMat, screening and relaxations of candidate slabs, 3 runs (at most 96 atoms): from 37 s (1 face) to 2.7 min (13 faces) on 16 vCPUs (AMD EPYC), summing to 4.0 min.", "r²SCAN relaxation in a fixed cell, 5 runs (spin-polarised, cell with vacuum): from 49 s (12 atoms, 120 k-points, 4 steps) to 3.6 min (48 atoms, 40 k-points, 6 steps) on 16 vCPUs (AMD EPYC), summing to 8.1 min.", "r²SCAN single point, 10 runs (spin-polarised): from 24 s (6 atoms, 2,916 k-points) to 3.2 min (48 atoms, 70 k-points, cell with vacuum) on 16 vCPUs (AMD EPYC), summing to 11 min.", "Together these used 6.2 vCPU-hours.", "These runs were for 5 cuts of its faces together."]}}